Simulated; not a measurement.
{"step": "MoCp(CO)(NO)* → MoCp(NO)* + CO*", "abbreviations": {"Cp": "cyclopentadienyl, C5H5"}, "face": "Mo(321)", "about": "Part of a network of reactions for the thermal atomic layer deposition of Mo on itself. The slab was cut from the crystal at rev-vdW-DF2's lattice (a = 3.149 Å), and is 8.2 Å thick, with its lowest 45% of atoms held. It has narrow (110) terraces, between close-packed steps. In rev-vdW-DF2's tests of this slab with Cl, CO and an adatom, a finer k-mesh than the energies' moved an energy of adsorption by up to 0.02 eV (0.9%), a wider cell (where the site was the same) by 0.010 eV (0.5%), and more held layers by 0.007 eV (0.4%), where the percentages are of those energies' mean size.", "method": "Plane-wave PAW DFT in our DFT code. rev-vdW-DF2 made the structures and vibrations, from starts that learned potentials proposed, and r²SCAN+rVV10, optB88-vdW and RPBE are single points on those structures. optB88-vdW is close kin to rev-vdW-DF2, so their agreement shows little, and RPBE has no dispersion, so it binds large fragments too weakly. A star marks what is adsorbed. Each fragment is alone in its cell on a clean face, where a film that grows is crowded and rough. Energies are electronic, with no zero-point energy unless they say so. The slab is Mo99, with its lowest 45 atoms held, in a cell of 1.67 nm² by 25 Å, with a dipole correction. Its k-mesh is 2×2 shifted for structures and 2×2 shifted for energies, which are extrapolated from a Gaussian smearing of 0.2 eV. Each energy had a search for lower electronic states. rev-vdW-DF2's also tested for a magnet, and the other methods have spin only where it found one. Wavenumbers are with the slab held still, so by the reduced mass the stretch of a bond to one of its atoms is too low, by up to about half where that atom is much the lighter. Reactants and products are each at their lowest found, and apart, from runs that aren't among those timed here. Atoms count as bonded within 1.22 times the sum of their covalent radii plus 0.1 Å, and hollows of different stacking aren't told apart.", "search": "The learned potential PET-MAD began 18 scans and 40 guesses with the bonds half made, and refined the lowest, which it also tried at 24 other places. Another learned potential climbed from 32 copies of the lowest tops. A second search began from a low pose of MoCp(CO)(NO)* that DFT had relaxed. DFT tried 6 of the lowest paths, and a lower one may exist. Moves between sites and conformers are taken to be faster than the step. One calculator jumped between all these structures, which is the likely cause of any warning on its trajectory's energy.", "known_errors": ["Against 15 barriers of small molecules on Ru, Rh, Ir and NiAl, derived from measurements (three are those of functionals that match molecular beams, one of them RPBE), the mean absolute error was 0.41 eV (46% of the mean size) in rev-vdW-DF2, 0.50 (55%) in r²SCAN+rVV10, 0.35 (39%) in optB88-vdW and 0.16 (18%) in RPBE. On average rev-vdW-DF2 put the 7 from the gas 0.56 eV (77%) too low, the 5 splittings on the surface 0.29 eV (31%) too low and the 3 recombinations 0.28 eV (22%) too high. In rev-vdW-DF2, 29 differences between them of over 0.2 eV (0.87 on average) were 58% off, and 86% had the right sign. So rev-vdW-DF2 missed our pass mark (0.2 eV and 25%, with differences under 50% off and 85% right in sign). RPBE met it. Trends between faces are barely tested. No measured case had a halogen, a precursor or a large ligand, or was on Mo or a silicide.", "In all 26 whole reactions that were checked against tabulated enthalpies (of metal halides, carbonyls and RuO₄), all four methods put the way from the gaseous precursor to the film too far uphill, by a mean 1.6 to 1.9 eV a molecule (47% to 57% of the mean size). Their spread doesn't show this error, and how it's shared among the steps is unknown.", "A random 162 steps were searched again on PET-MAD alone, about three times as hard and from another seed. In rev-vdW-DF2 its top was over 0.1 eV lower (about 14% of a typical barrier) in 24, and that much higher in 11. Only 10 of the lower ones were converged saddles that lead to the products, and those were at most 0.5 eV lower.", "As a test of the program alone, VASP made r²SCAN+rVV10 single points on the same structures for 1099 steps of smaller fragments without spin. Its barriers differed from our DFT code's by a mean 0.004 eV (0.6% of their mean size), and by at most 0.03."], "outcome": "The top is a saddle that was converged on DFT's forces, with a negative curvature along its mode. DFT relaxations from its two sides gave the structures before and after it. Those could stop at 0.05 eV/Å, so either may be a shelf and no true minimum.", "top_above_the_reactants_eV": {"rev-vdW-DF2": 0.58, "r²SCAN+rVV10": 0.69, "optB88-vdW": 0.53, "RPBE": 0.54, "range": "0.16 eV, 27% of their mean size (0.16 eV without RPBE)"}, "reaction_energy_eV": {"rev-vdW-DF2": 0.02, "r²SCAN+rVV10": 0.09, "optB88-vdW": 0.22, "RPBE": 0.39, "range": "0.37 eV, 206% of their mean size (0.20 eV without RPBE)", "signs": "too near zero to tell"}, "rates": {"about": "By transition-state theory, at kT/h over the highest in free energy of the top and the two sides, with no tunnelling, diffusion or count of equivalent paths. Where two fragments meet, a constant is per site, and is to be multiplied by both coverages. The adsorbate's atoms vibrate harmonically on a rigid slab, with imaginary modes and those under 50 cm⁻¹ raised to that, which understates the entropy of what is loosely bound.", "°C": [200, 300, 400], "forward": {"rev-vdW-DF2_zero_point_change_to_the_top_eV": -0.02, "rev-vdW-DF2_prefactor_over_the_top_at_300_°C_per_s": "8.6e+12", "log10_rate_constant_per_s": {"rev-vdW-DF2": [7.0, 8.1, 8.8], "r²SCAN+rVV10": [5.8, 7.1, 8.0], "optB88-vdW": [7.5, 8.5, 9.2], "RPBE": [7.4, 8.4, 9.1], "range": [1.7, 1.4, 1.2], "range_without_RPBE": [1.7, 1.4, 1.2]}}, "backward": {"rev-vdW-DF2_zero_point_change_to_the_top_eV": 0.16, "rev-vdW-DF2_prefactor_over_the_top_at_300_°C_per_s": "2.6e+13", "log10_rate_constant_per_s": {"rev-vdW-DF2": [5.9, 7.2, 8.1], "r²SCAN+rVV10": [5.3, 6.7, 7.7], "optB88-vdW": [8.5, 9.4, 10.0], "RPBE": [10.1, 10.7, 11.1], "range": [4.8, 4.0, 3.4], "range_without_RPBE": [3.2, 2.7, 2.3]}}}, "in_rev-vdW-DF2": {"apart": {"MoCp(CO)(NO)*": "Mo to 6 Mo; C to 4 Mo; O to 3 Mo; N to 2 Mo; O to 2 Mo", "MoCp(NO)*": "Mo to 6 Mo; C to 1 Mo (×2); C to 3 Mo; H to 1 Mo; C to 2 Mo (×2); N to 3 Mo; O to 1 Mo", "CO*": "C to 4 Mo; O to 1 Mo"}, "along_the_path": {"before": {"eV_against_the_top_on_the_structures_mesh": -0.58, "parting_Mo1–C12_Å": 2.13, "bonded": "Mo to 6 Mo; C to 4 Mo; O to 3 Mo; N to 2 Mo; O to 2 Mo"}, "top": {"eV_against_the_top_on_the_structures_mesh": 0.0, "parting_Mo1–C12_Å": 3.25, "bonded": "Mo to 6 Mo; C to 3 Mo; O to 2 Mo (×2); N to 3 Mo"}, "after": {"eV_against_the_top_on_the_structures_mesh": -0.17, "parting_Mo1–C12_Å": 3.41, "bonded": "Mo to 6 Mo; C to 3 Mo; O to 3 Mo; N to 2 Mo; O to 2 Mo"}}, "at_the_top": {"bonds_to_the_slab_Å": {"Mo1–Mo(s)": [2.74, 2.79, 2.81, 3.01, 3.07, 3.09], "C12–Mo(s)": [2.1, 2.16, 2.36], "O13–Mo(s)": [2.25, 2.28], "N14–Mo(s)": [2.06, 2.09, 2.65], "O15–Mo(s)": [2.08, 2.25]}, "own_bonds_Å": {"Mo1–C2": 2.36, "Mo1–C4": 2.37, "C2–C4": 1.42, "Mo1–C6": 2.36, "C4–C6": 1.43, "Mo1–C8": 2.35, "C6–C8": 1.43, "Mo1–C10": 2.35, "C2–C10": 1.43, "C8–C10": 1.43, "C12–O13": 1.36, "Mo1–N14": 2.0, "N14–O15": 1.42}, "bader_charge_e": -2.21, "bader_charges_e": {"Mo1": 0.77, "C2": -0.1, "C4": -0.13, "C6": -0.15, "C8": -0.12, "C10": -0.13, "C12": -0.19, "O13": -1.11, "N14": -0.69, "O15": -0.69}, "work_function_eV": {"clean": 4.46, "with_it": 4.26}, "d_band_centre_of_the_bonded_atoms_when_clean_eV": -0.19, "largest_move_of_a_slab_atom_Å": 0.28, "wavenumbers_cm-1": "111i 52 64 92 129 130 151 184 239 293 296 313 331 338 341 434 458 471 578 583 606 776 794 807 816 821 828 875 888 952 988 999 1043 1046 1107 1239 1346 1351 1402 1415 3125 3134 3142 3152 3166", "structure_Å": "Mo1 0.00 0.00 1.05; C2 0.59 0.92 3.14; H3 1.51 1.49 3.23; C4 -0.69 1.44 2.81; H5 -0.92 2.49 2.64; C6 -1.60 0.35 2.74; H7 -2.67 0.42 2.52; C8 -0.89 -0.85 3.05; H9 -1.32 -1.84 3.12; C10 0.47 -0.50 3.29; H11 1.28 -1.18 3.54; C12 -2.86 -1.31 0.22; O13 -2.49 -2.31 1.06; N14 1.95 0.20 0.70; O15 2.99 -0.36 1.49; Mo(s) -0.52 -0.86 -1.50; Mo(s) 1.87 0.58 -1.32; Mo(s) -2.53 0.66 -0.59; Mo(s) -0.23 2.19 -0.66; Mo(s) -0.53 -2.80 0.07; Mo(s) 1.95 -1.81 0.12; Mo(s) -2.95 -2.22 -1.66; Mo(s) -4.92 -0.60 -0.68; Mo(s) -2.83 -4.33 0.06; Mo(s) 4.48 -0.22 0.03"}}, "notes": ["Whatever has over nine atoms other than H is in a wider cell than the rest. Each energy is taken against its own cell's clean slab."], "run_times": ["a search for a fragment's poses with the learned potential PET-MAD (114 atoms): 1,687 s on 16 vCPUs (AMD EPYC).", "a search for a step's saddles with the learned potential PET-MAD, 2 runs (114 atoms): 1,668 to 1,732 s each on 16 vCPUs (AMD EPYC, Intel Xeon).", "rev-vdW-DF2 search for a saddle and its ends in our DFT code, with the learned potential PET-MAD choosing the steps, 3 runs (114 atoms): 1,341 to 3,633 s each on 16 vCPUs (AMD EPYC, Intel Xeon).", "rev-vdW-DF2 relaxation of a slab in our DFT code (99 atoms): 82 s on 16 vCPUs (AMD EPYC).", "rev-vdW-DF2 single point on a slab in our DFT code, with a search for lower electronic states, 3 runs (99 to 114 atoms): 57 to 800 s each on 16 vCPUs (AMD EPYC).", "r²SCAN+rVV10 single point on a slab in our DFT code, with a search for lower electronic states, 2 runs (99 to 114 atoms): 197 to 263 s each on 16 vCPUs (AMD EPYC).", "optB88-vdW single point on a slab in our DFT code, with a search for lower electronic states, 2 runs (99 to 114 atoms): 79 to 90 s each on 16 vCPUs (AMD EPYC).", "RPBE single point on a slab in our DFT code, with a search for lower electronic states, 2 runs (99 to 114 atoms): 51 to 77 s each on 16 vCPUs (AMD EPYC, Intel Xeon).", "searches for saddles and their ends with a learned potential, and not DFT (114 atoms): 37 s on one shared H100.", "rev-vdW-DF2 force constants of an adsorbate by finite differences in our DFT code, 3 runs (114 atoms): 1,413 to 2,085 s each on 16 vCPUs (AMD EPYC, Intel Xeon)."]}